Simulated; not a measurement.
{"formula": "Ca3NiSn4", "space_group": "Pmmn", "property": "electric field gradients and quadrupole couplings", "method": {"name": "r²SCAN", "program": "our DFT code", "known_error": "In our tests on 74 crystals, 83 quadrupole couplings of various elements lay typically 10% from the measured ones, and within 25% four times in five, though small ones can be far off."}, "notes": ["The gradients are for atoms at rest. Vzz is the tensor's principal value of largest size. A coupling is the size of eQVzz/h, for the isotope's tabulated quadrupole moment Q (Stone, IAEA, INDC(NDS)-0833, 2021). A site's number counts its element's sites in the structure's order.", "Spin–orbit coupling is left out, which can move the gradients at and beside Sn. In our tests it moved some heavy elements' by next to nothing, and Bi's in Bi₂Se₃ by over half.", "The gradient at Ni is less sure than the known error says. In our repeats of gradients over 0.3 × 10²¹ V/m² that passed our other checks, our DFT code's and VASP's sizes differed by over a quarter at 17 of 48 sites of Ni and 12 of 44 of Ir, against 4% of all others."], "caution": "Some of these results are doubtful; see the notes after them.", "structure": {"origin_choice": 2, "cell": {"a": 6.02, "b": 11.258, "c": 6.172}, "sites": [["Ca", "2a", 0.25, 0.25, 0.0439], ["Ca", "4e", 0.25, 0.5101, 0.6614], ["Ni", "2b", 0.25, 0.75, 0.8267], ["Sn", "4e", 0.25, 0.6004, 0.1441], ["Sn", "4f", 0.0074, 0.25, 0.5123]], "relaxed_in": "r²SCAN", "starting_structure": "a calculated one from the Alexandria database"}, "values": {"sites": {"Ca1": {"Vzz_1e21_V_per_m2": -2.72, "asymmetry": 0.77, "Vzz_axis": "along a", "isotope": "43Ca", "quadrupole_coupling_size_MHz": 2.68, "highest_NQR_line_MHz": 0.538}, "Ca2": {"Vzz_1e21_V_per_m2": -2.47, "asymmetry": 0.07, "Vzz_axis": "towards a neighbouring Ni", "isotope": "43Ca", "quadrupole_coupling_size_MHz": 2.44, "highest_NQR_line_MHz": 0.522}, "Ni": {"Vzz_1e21_V_per_m2": 0.76, "asymmetry": 0.81, "isotope": "61Ni", "quadrupole_coupling_size_MHz": 2.97, "highest_NQR_line_MHz": 1.64}, "Sn1": {"Vzz_1e21_V_per_m2": -21.9, "asymmetry": 0.39}, "Sn2": {"Vzz_1e21_V_per_m2": 13.6, "asymmetry": 0.52}}}, "ground_state": {"method": "r²SCAN", "program": "our DFT code", "energy_above_hull_meV_per_atom": 125, "magnetic_order": "none"}, "notes_on_the_results": {"notes": ["At Ni, Sn1 and Sn2, a coarser mesh of k-points may change the gradient by up to a quarter, or by 0.04 × 10²¹ V/m² where it is small.", "Where the asymmetry is near 1, Vzz's sign and axis say little."]}, "run_times": {"this_property": ["Our DFT code, r²SCAN single point with electric field gradients, 2 runs (16 atoms): 25 s (192 k-points) and 31 s (448 k-points) on 16 vCPUs (Intel Xeon)."]}}